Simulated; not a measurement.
{"material": "amorphous Zr₂Al₂O₇", "defect": "Co in place of Al", "method": "These results are calculated by density functional theory, in the hybrid HSE06 unless a key names another functional. The film is modelled by 6 periodic cells, with no surface, which were chosen from 8 for a low energy and a wide gap. First the learned potential PET-MAD-S 1.6 quenched them from the melt at about 60 K/ps, with springs to keep hot anions from pairing. r²SCAN then aged each by keeping whichever of over 100 local disturbances lowered it, and r²SCAN+rVV10 relaxed it to zero stress. Plain r²SCAN then relaxed its atoms once more. Each site is a random Al atom of a cell. The film only relaxes about the defect, and isn't melted or annealed with it, so an impurity that was there during growth may be bonded otherwise. Our plane-wave PAW DFT code relaxed each charge at fixed volume and spin, first in r²SCAN (500 eV) from distorted starts and from the neighbouring charges' structures, and then in HSE06 (450 eV) from the best of those, at Γ. Spin–orbit coupling and zero-point motion are left out. Charged cells have Kumagai and Oba's correction, and vertical levels that of Gake et al., both in our own code, with the film's dielectric constants from perturbation theory in r²SCAN, at Γ in one to three of its cells.", "known_error": "In our tests, mostly on vacancies, H and main-group guests in oxides and nitrides, a site's thermodynamic level in HSE06 moved by 0.05 eV in VASP at the same structures (root mean square), by 0.2 in a cell four times as large, and by 0.2 with 60% more starts, which moved a mean of six sites by 0.1. Most hardly moved, and a few by 1 eV or more. Those starts moved HSE06's vertical levels by 0.4 eV, and formation energies in both HSE06 and r²SCAN by 0.2, apart from two sites in Si₃N₄. Where we compared them, HSE06's gaps of such cells lay from about 1.5 eV under measured ones (SiO₂ and AlN) to about 1 over (Nb₂O₅), so whether a level near an edge is in a real film's gap isn't settled.", "check_against_measurements": "In HSE06, eleven vertical levels in amorphous oxides were 0.9 eV from measured absorption, photoemission and detrapping energies (root mean square), which misses our bar of 0.6, though an absorption also has the attraction that these leave out. The error in a change was 1.2 eV, against 2.1 for predicting none. HSE06's thermodynamic levels in two silicate glasses failed against redox potentials in melts: under 80% of pairs were in order, and changes were worse than predicting none. A melt compensates each charge and these cells don't, and the errors follow the defect's charge, by about 1 eV for each unit.", "definitions": "A level is the Fermi level at which two relaxed charges are equal in energy, whatever barrier lies between them. A vertical level keeps the atoms of its first charge, and has no attraction between electron and hole. Each method's edges are its own highest filled and lowest empty levels of the same cell with nothing added. They can be tail states, and they and the film's own traps can lie on the miscoordinated atoms that a fast quench leaves. U is the level at which a charge gains an electron less that at which it loses one. It is given only at sites where every carrier is on or beside the defect, and the spin on the Co changes in both steps with no bond between anions made or broken, so its mean needn't be the difference of the mean levels. A carrier counts as spread if under about half of it lies in a sphere of 15 atoms' volume. So small a cell can't hold a shallow, hydrogen-like state. A state with no unpaired electron is spin-restricted. Each method has its own state of each charge, which is the lowest that it found, except that one with a spread carrier has to be 0.7 eV lower to count, and one with a carrier trapped elsewhere 0.5 eV. Charges that weren't tried can be lower, as the film itself can trap further carriers. A bond is any contact within 0.45 Å of the covalent radii's sum that no third atom bridges at over 80°. Formation energies have the Fermi level at the method's own valence edge, and exchange atoms with fcc Co and fcc Al. They leave out what the glass itself gained, where undoing the defect shows a gain. If the Co held all the change, its formal valence would be the charge plus 3. An atom's spin or share is that in its Voronoi cell.", "charges_tried": ["+1", "0", "−1", "−2"], "site": "2 of 6", "place_angstrom": [3.26, 8.27, 7.89], "bonds_of_the_Al_that_was_there_in_r2scan": "O at 1.81, O at 1.83, O at 1.85, O at 1.88, O at 1.89 Å", "the_host_cells_atoms_by_number_of_bonds_in_r2scan": {"Al": {"4": 7, "5": 10, "6": 3}, "O": {"2": 1, "3": 44, "4": 24, "5": 1}, "Zr": {"5": 1, "6": 4, "7": 10, "8": 5}}, "structure_before_relaxing_made_from_the_r2scan_host": {"lattice_angstrom": [[10.906, -0.056, -0.169], [-0.057, 10.584, 0.031], [-0.17, 0.031, 10.558]], "positions_angstrom": {"Al1": [3.55, 3.93, 9.39], "Al2": [6.1, 5.06, 1.66], "Al3": [6.37, 8.73, 8.16], "Al4": [2.34, 6.41, 5.36], "Al5": [7.37, 2.56, -0.12], "Al6": [9.19, 10.02, 7.3], "Al7": [7.34, 7.09, 10.39], "Al8": [6.21, 3.18, 7.43], "Al9": [3.85, 9.82, 2.45], "Al10": [1.69, 1.82, 9.35], "Al11": [5.55, 7.2, 3.31], "Al12": [10.15, 10.46, 10.35], "Al13": [8.52, 5.2, 7.94], "Al14": [10.39, 1.71, 5.35], "Al15": [9.75, 10.48, 2.83], "Al16": [2.32, 9.44, 0.17], "Al17": [3.51, 9.02, 5.2], "Al18": [0.51, 7.87, 9.12], "Al19": [1.7, 11.08, 6.83], "O20": [8.63, 7.05, 11.61], "O21": [9.28, 9.27, 5.56], "O22": [7.06, 4.76, 7.01], "O23": [3.32, 0.02, 4.25], "O24": [10.43, 8.75, 7.73], "O25": [4.67, 5.93, 2.3], "O26": [8.99, 6.41, 6.73], "O27": [6.18, 1.02, -0.25], "O28": [7.41, 1.8, 1.68], "O29": [6.36, 7.21, 7.3], "O30": [5.49, 0.22, 2.3], "O31": [6.04, 6.27, 0.26], "O32": [1.94, 3.55, 8.69], "O33": [9.99, 4.17, 8.03], "O34": [9.24, 3.93, 2.27], "O35": [2.39, 9.46, 6.8], "O36": [4.09, 9.04, 0.71], "O37": [6.7, 1.2, 4.71], "O38": [6.93, 7.88, 4.49], "O39": [4.21, 8.38, 3.57], "O40": [0.64, 4.02, 0.69], "O41": [9.15, 10.62, 1.08], "O42": [0.5, 9.16, -0.08], "O43": [4.7, 9.33, 8.39], "O44": [0.96, 0.86, 5.25], "O45": [6.14, 3.69, 0.49], "O46": [4.06, 6.75, 8.67], "O47": [0.84, 3.34, 3.15], "O48": [7.54, 2.78, 8.6], "O49": [1.65, 8.02, 4.74], "O50": [10.92, 3.38, 5.59], "O51": [9.26, 1.2, 6.61], "O52": [9.32, 6.59, 4.29], "O53": [0.67, 1.4, 7.9], "O54": [0.88, 6.72, 7.64], "O55": [3.35, 5.02, 0.09], "O56": [2.49, 0.24, 9.57], "O57": [-0.05, 6.53, 10.08], "O58": [3.41, 3.38, 2.35], "O59": [6.54, 8.3, 1.95], "O60": [11.32, 0.77, 2.28], "O61": [11.07, 1.51, 10.19], "O62": [7.11, 5.95, 2.95], "O63": [2.27, 8.2, 9.41], "O64": [4.89, 4.11, 8.3], "O65": [5.38, 5.88, 4.95], "O66": [2.07, 9.42, 2.02], "O67": [2.35, 6.92, 1.37], "O68": [2.64, 5.55, 3.83], "O69": [3.66, 2.33, 10.12], "O70": [8.97, 2.99, 10.47], "O71": [9.2, 0.17, 8.93], "O72": [9.46, 1.5, 3.8], "O73": [3.62, 7.45, 6.23], "O74": [7.02, 8.71, 9.83], "O75": [3.27, 2.56, 4.76], "O76": [5.43, 3.31, 5.74], "O77": [3.28, 1.29, 7.22], "O78": [8.42, 4.11, 4.71], "O79": [0.2, 5.95, 2.46], "O80": [8.19, 5.76, 9.53], "O81": [10.3, 8.76, 2.85], "O82": [5.84, 3.52, 2.98], "O83": [8.05, 9.89, 3.18], "O84": [5.15, 9.82, 5.7], "O85": [5.7, 1.45, 7.48], "O86": [7.44, 9.72, 7.21], "O87": [2.92, 5.02, 6.4], "O88": [0.59, 5.84, 5.43], "O89": [3.26, 0.96, 1.84], "Zr90": [4.24, 4.26, 4.19], "Zr91": [4.08, 6.97, 0.2], "Zr92": [8.42, 7.77, 2.87], "Zr93": [4.92, 5.83, 7.11], "Zr94": [7.63, 2.58, 3.56], "Zr95": [2.12, 1.52, 3.42], "Zr96": [1.18, 7.86, 2.78], "Zr97": [10.49, 2.47, 1.46], "Zr98": [7.51, 5.91, 5.24], "Zr99": [4.69, 1.32, 5.65], "Zr100": [6.97, 10.15, 1.22], "Zr101": [7.13, 9.82, 5.18], "Zr102": [10.48, 7.59, 5.98], "Zr103": [9.57, 2.16, 8.51], "Zr104": [4.47, 0.68, 8.89], "Zr105": [0.96, 4.65, 7.22], "Zr106": [4.93, 2.12, 1.46], "Zr107": [10.36, 4.63, 3.93], "Zr108": [2.13, 4.92, 1.82], "Zr109": [9.77, 5.38, 10.95], "Co110": [3.26, 8.27, 7.89]}}, "gap_in_hse06_ev": 5.45, "gap_in_r2scan_ev": 4.21, "levels": [{"charges": "+1/0", "above_valence_edge_in_hse06_ev": 1.15, "below_conduction_edge_in_hse06_ev": 4.3, "above_valence_edge_in_r2scan_ev": 1.0}, {"charges": "0/−1", "above_valence_edge_in_hse06_ev": 2.18, "below_conduction_edge_in_hse06_ev": 3.26, "above_valence_edge_in_r2scan_ev": 2.01}, {"charges": "−1/−2", "above_valence_edge_in_hse06_ev": 5.0, "below_conduction_edge_in_hse06_ev": 0.45, "above_valence_edge_in_r2scan_ev": 3.74}], "vertical_levels": [{"from_charge": "+1", "to_charge": "0", "above_valence_edge_in_hse06_ev": 2.25, "below_conduction_edge_in_hse06_ev": 3.2}, {"from_charge": "0", "to_charge": "+1", "above_valence_edge_in_hse06_ev": -0.08, "below_conduction_edge_in_hse06_ev": 5.52, "notes_on_hse06": ["Here it lies within the valence band."]}, {"from_charge": "0", "to_charge": "−1", "above_valence_edge_in_hse06_ev": 3.83, "below_conduction_edge_in_hse06_ev": 1.61}, {"from_charge": "−1", "to_charge": "0", "above_valence_edge_in_hse06_ev": 1.09, "below_conduction_edge_in_hse06_ev": 4.36}, {"from_charge": "−2", "to_charge": "−1", "above_valence_edge_in_hse06_ev": 3.47, "below_conduction_edge_in_hse06_ev": 1.98}], "u_by_charge_in_hse06_ev": {"0": 1.03, "−1": 2.82}, "states_in_hse06": [{"charge": "+1", "unpaired_electrons": 1, "carriers": "on or beside the defect", "lowest_of_the_charges_tried_at_fermi_levels": "below 1.15 eV", "formation_energy_in_r2scan_ev": 4.36, "correction_included_in_hse06_ev": 0.18, "bonds_of_the_added_Co": "O at 1.79, O at 1.80, O at 1.86, O at 1.87, O at 1.88, O at 2.10 Å", "atoms_with_most_spin": [{"atom": "Co110", "spin": 0.95}], "other_minima": [{"uncorrected_energy_over_this_in_hse06_ev": 0.3, "unpaired_electrons": 3}, {"uncorrected_energy_over_this_in_hse06_ev": 0.31, "unpaired_electrons": 1, "carriers": "some trapped elsewhere in the film"}, {"uncorrected_energy_over_this_in_hse06_ev": 0.55, "unpaired_electrons": 5}], "unpaired_electrons_tried_in_either_method": [1, 3, 5], "starts": {"HSE06": 5, "r²SCAN": 11}, "largest_force_ev_per_angstrom": 0.022, "relaxed_positions_of_atoms_that_moved_over_0.15_angstrom": {"Al4": [2.17, 6.36, 5.54], "Al14": [10.34, 1.51, 5.27], "Al17": [3.71, 9.07, 5.26], "Al18": [0.57, 8.01, 9.13], "O29": [6.27, 7.15, 7.48], "O33": [10.03, 4.1, 7.88], "O46": [3.86, 6.71, 8.63], "O49": [1.29, 7.82, 4.8], "O50": [10.96, 3.15, 5.35], "O53": [0.79, 1.7, 7.76], "O54": [1.46, 7.23, 7.49], "O57": [-0.07, 6.56, 9.82], "O63": [2.32, 8.24, 9.55], "O68": [2.5, 5.54, 3.92], "O72": [9.4, 1.35, 3.78], "O88": [0.47, 5.64, 5.81], "Zr105": [1.06, 4.05, 7.05], "Zr109": [9.84, 5.47, 10.84], "Co110": [3.01, 8.07, 7.81]}}, {"charge": "0", "unpaired_electrons": 2, "carriers": "on or beside the defect", "lowest_of_the_charges_tried_at_fermi_levels": "above 1.15 eV and below 2.18 eV", "formation_energy_in_r2scan_ev": 5.37, "bonds_of_the_added_Co": "O at 1.83, O at 1.86, O at 1.87, O at 1.89, O at 2.12 Å", "atoms_with_most_spin": [{"atom": "Co110", "spin": 1.9}], "other_minima": [{"uncorrected_energy_over_this_in_hse06_ev": 0.05, "unpaired_electrons": 4}, {"uncorrected_energy_over_this_in_hse06_ev": 0.15, "unpaired_electrons": 0}, {"uncorrected_energy_over_this_in_hse06_ev": 0.21, "unpaired_electrons": 2}], "unpaired_electrons_tried_in_either_method": [0, 2, 4], "starts": {"HSE06": 7, "r²SCAN": 16}, "largest_force_ev_per_angstrom": 0.01, "relaxed_positions_of_atoms_that_moved_over_0.15_angstrom": {"O29": [6.29, 7.21, 7.47], "O49": [1.46, 7.92, 4.74], "Co110": [3.14, 8.13, 7.83]}}, {"charge": "−1", "unpaired_electrons": 3, "carriers": "on or beside the defect", "lowest_of_the_charges_tried_at_fermi_levels": "above 2.18 eV and below 5.00 eV", "formation_energy_in_r2scan_ev": 7.38, "correction_included_in_hse06_ev": 0.04, "bonds_of_the_added_Co": "O at 1.96, O at 1.98, O at 2.07, O at 2.08, O at 2.10 Å", "atoms_with_most_spin": [{"atom": "Co110", "spin": 2.72}], "other_minima": [{"uncorrected_energy_over_this_in_hse06_ev": 0.06, "unpaired_electrons": 3}, {"uncorrected_energy_over_this_in_hse06_ev": 0.64, "unpaired_electrons": 1}], "unpaired_electrons_tried_in_either_method": [1, 3], "starts": {"HSE06": 4, "r²SCAN": 20}, "largest_force_ev_per_angstrom": 0.016, "relaxed_positions_of_atoms_that_moved_over_0.15_angstrom": {"Al7": [7.29, 7.19, 10.61], "Al11": [5.44, 6.98, 3.53], "O20": [8.68, 6.9, 11.73], "O25": [4.59, 5.75, 2.45], "O29": [6.33, 7.22, 7.13], "O35": [2.37, 9.52, 6.53], "O43": [4.85, 9.38, 8.46], "O49": [1.42, 7.88, 4.68], "O59": [6.89, 8.36, 1.59], "O63": [2.23, 8.06, 9.58], "O68": [2.6, 5.4, 3.91], "O73": [3.61, 7.4, 6.05], "O74": [7.2, 8.66, 9.69], "Zr100": [7.07, 10.26, 1.14]}}, {"charge": "−2", "unpaired_electrons": 2, "carriers": "on or beside the defect", "lowest_of_the_charges_tried_at_fermi_levels": "above 5.00 eV", "formation_energy_in_r2scan_ev": 11.12, "correction_included_in_hse06_ev": 0.22, "bonds_of_the_added_Co": "O at 2.00, O at 2.01, O at 2.14, O at 2.22, O at 2.24 Å", "atoms_with_most_spin": [{"atom": "Co110", "spin": 2.11}, {"atom": "Zr93", "spin": -0.17, "from_the_added_atom_angstrom": 2.7, "bonds": "O at 2.02, O at 2.11, O at 2.15, O at 2.19, O at 2.29, O at 2.35, O at 2.51 Å"}], "other_minima": [{"uncorrected_energy_over_this_in_hse06_ev": -0.1, "unpaired_electrons": 4, "carriers": "some trapped elsewhere in the film"}, {"uncorrected_energy_over_this_in_hse06_ev": 0.08, "unpaired_electrons": 4, "carriers": "some trapped elsewhere in the film"}, {"uncorrected_energy_over_this_in_hse06_ev": 0.08, "unpaired_electrons": 2, "carriers": "some trapped elsewhere in the film"}], "unpaired_electrons_tried_in_either_method": [0, 2, 4], "starts": {"HSE06": 4, "r²SCAN": 20}, "largest_force_ev_per_angstrom": 0.02, "relaxed_positions_of_atoms_that_moved_over_0.15_angstrom": {"Al1": [3.55, 4.2, 9.36], "Al3": [6.4, 8.91, 8.44], "Al7": [7.17, 7.03, 10.14], "O20": [8.45, 7.0, 11.55], "O25": [4.68, 5.88, 2.5], "O29": [6.3, 7.16, 8.29], "O31": [5.92, 6.34, 0.34], "O35": [2.43, 9.55, 6.59], "O43": [4.78, 9.49, 8.57], "O46": [3.63, 6.09, 8.89], "O49": [1.39, 7.91, 4.75], "O55": [3.42, 4.86, 0.4], "O58": [3.35, 3.29, 2.46], "O59": [6.49, 8.33, 2.11], "O63": [2.28, 8.09, 9.64], "O67": [2.3, 6.83, 1.48], "O73": [3.66, 7.4, 6.03], "O74": [7.1, 8.87, 10.08], "O76": [5.61, 3.24, 5.62], "O86": [7.49, 9.57, 7.25], "Zr91": [3.9, 6.94, 0.22], "Zr93": [4.84, 6.03, 7.27], "Co110": [3.23, 8.05, 7.89]}}]}